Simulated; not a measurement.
{"formula": "Ba5Mg18Si13", "space_group": "P-62m", "property": "electric field gradients and quadrupole couplings", "method": {"name": "r²SCAN", "program": "dft", "known_error": "In our tests on 74 crystals, 83 quadrupole couplings of various elements lay typically 10% from the measured ones, and within 25% four times in five, though small ones can be far off."}, "notes": ["The gradients are for atoms at rest. Vzz is the tensor's principal value of largest size. A coupling is the size of eQVzz/h, for the isotope's tabulated quadrupole moment Q (Stone, IAEA, INDC(NDS)-0833, 2021). A site's number counts its element's sites in the structure's order."], "structure": {"cell": {"a": 14.515, "c": 4.489}, "sites": [["Ba", "2c", "1/3", "2/3", 0], ["Ba", "3g", 0.1802, 0, 0.5], ["Mg", "3f", 0.559, 0, 0], ["Mg", "3g", 0.7221, 0, 0.5], ["Mg", "6j", 0.1774, 0.8047, 0], ["Mg", "6k", 0.1218, 0.4837, 0.5], ["Si", "1a", 0, 0, 0], ["Si", "3f", 0.3717, 0, 0], ["Si", "3f", 0.8338, 0, 0], ["Si", "6k", 0.167, 0.6925, 0.5]], "relaxed_in": "r²SCAN", "starting_structure": "a calculated one from the Materials Project"}, "values": {"sites": {"Ba1": {"Vzz_1e21_V_per_m2": -6.57, "asymmetry": 0.0, "isotope": "137Ba", "quadrupole_coupling_size_MHz": 37.5, "highest_NQR_line_MHz": 18.7}, "Ba2": {"Vzz_1e21_V_per_m2": 4.6, "asymmetry": 0.75, "isotope": "137Ba", "quadrupole_coupling_size_MHz": 26.3, "highest_NQR_line_MHz": 14.3}, "Mg1": {"Vzz_1e21_V_per_m2": -1.06, "asymmetry": 0.06, "Vzz_axis": "at right angles to c (towards a neighbouring Si)", "isotope": "25Mg", "quadrupole_coupling_size_MHz": 5.08, "highest_NQR_line_MHz": 1.52}, "Mg2": {"Vzz_1e21_V_per_m2": 0.66, "asymmetry": 0.17, "Vzz_axis": "along c", "isotope": "25Mg", "quadrupole_coupling_size_MHz": 3.16, "highest_NQR_line_MHz": 0.943}, "Mg3": {"Vzz_1e21_V_per_m2": -0.29, "asymmetry": 0.37, "Vzz_axis": "along c", "isotope": "25Mg", "quadrupole_coupling_size_MHz": 1.41, "highest_NQR_line_MHz": 0.413}, "Mg4": {"Vzz_1e21_V_per_m2": 0.46, "asymmetry": 0.55, "Vzz_axis": "along c", "isotope": "25Mg", "quadrupole_coupling_size_MHz": 2.2, "highest_NQR_line_MHz": 0.625}, "Si1": {"Vzz_1e21_V_per_m2": -2.73, "asymmetry": 0.0}, "Si2": {"Vzz_1e21_V_per_m2": 0.96, "asymmetry": 0.61}, "Si3": {"Vzz_1e21_V_per_m2": 3.47, "asymmetry": 0.23}, "Si4": {"Vzz_1e21_V_per_m2": -1.16, "asymmetry": 0.42}}}, "ground_state": {"method": "r²SCAN", "program": "dft", "energy_above_hull_meV_per_atom": 3, "magnetic_order": "none"}, "notes_on_the_results": {"notes": ["At Ba1, Ba2, Si1, Si2, Si3 and Si4, a coarser mesh of k-points may change the gradient by up to a quarter, or by 0.04 × 10²¹ V/m² where it is small."]}, "run_times": {"this_property": ["r²SCAN single point with electric field gradients, 2 runs (36 atoms): 14 s (81 k-points) and 30 s (192 k-points) on 16 vCPUs (AMD EPYC)."]}}